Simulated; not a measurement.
{"formula": "Ta2NiSe6", "space_group": "C2/m", "property": "optical response and colour of a metal", "method": {"name": "r²SCAN+rVV10", "program": "dft", "known_error": "In our tests on 21 metals, its reflectance near 633 nm missed the measured one by 4 percentage points in the median, but by 19 to 28 in copper, TiN and AuAl₂, and in an earlier test by 38 in VN."}, "notes": ["The spectrum is that of independent particles, without local fields or spin–orbit coupling. The free electrons' damping isn't calculated, but taken as 0.1 eV. The transitions between bands are smeared by 0.1 eV, and their lifetimes, which would smooth peaks and dips, are left out.", "A reflectance is a flat surface's at normal incidence, and the colour is that of its mirror reflection in daylight. They and ε are means over polarisations. The film is free-standing and has that mean ε, and the sunlight is AM1.5G. The sphere is far smaller than the wavelength, and a value for a range is a mean over photon energy.", "Local fields would change ε most for light polarised perpendicular to its layers.", "The lowest plasmon is taken as the first energy at which ε₁ rises through zero with an ε₂ under 2, or under 5 if that zero is sharp. The strongest peak of energy loss can lie far higher. Over 8 eV ε₁ often grazes zero, so the plasmon can be many eV wide, and another zero could have counted. Its energy hasn't been tested against measurement."], "structure": {"cell": {"a": 12.641, "b": 3.394, "c": 10.414, "beta": 118.27}, "sites": [["Ni", "2a", 0, 0, 0], ["Ta", "4i", 0.3218, 0, 0.7128], ["Se", "4i", 0.0037, 0, 0.2255], ["Se", "4i", 0.2077, 0, 0.1184], ["Se", "4i", 0.3411, 0, 0.4621]], "relaxed_in": "r²SCAN+rVV10", "starting_structure": "a calculated one from the Alexandria database"}, "values": {"unscreened_plasma_energy_of_free_electrons_eV": 1.91, "least_unscreened_plasma_energy_over_polarisations_eV": 0.32, "polarisation_of_plasmon_and_onset": "in the direction in which the crystal conducts best", "lowest_plasmon_eV": 20.59, "interband_onset_eV": null, "reflectance_percent": {"450 nm": 34, "550 nm": 36, "633 nm": 37, "650 nm": 36}, "permittivity_at_633_nm": {"ε1": 12, "ε2": 9.1}, "interband_ε2": {"0.5 eV": 9.5, "0.75 eV": 6.2, "1 eV": 3.4, "1.25 eV": 5.9, "1.5 eV": 5.8, "2 eV": 9.3, "3 eV": 8.0, "5 eV": 11}, "colour_CIELAB": {"L*": 67, "a*": 0, "b*": 3, "C*": 3}, "sunlight_absorbed_by_an_opaque_piece_percent": 64, "daylight_through_a_10_nm_film_percent": 39, "width_of_hyperbolic_range_eV": 0.2, "absorption_of_a_small_sphere_in_water_um2_per_um3": {"400 to 700 nm": 10, "700 to 1350 nm": 4.6}, "mean_interband_ε2_from_800_to_2500_nm": 5.7}, "ground_state": {"method": "r²SCAN+rVV10", "program": "dft", "energy_above_hull_meV_per_atom": 10, "magnetic_order": "none"}, "notes_on_the_results": {"notes": ["The free electrons' plasma energy is 1.91 eV (3.1 along b, 1.0 nearly perpendicular to the ab plane and 0.3 at 7° from a). The plasmon is given for light polarised in the direction in which the crystal conducts best. That polarisation's ε₁ first rises through zero at 1.09 eV, but with an ε₂ of 5.2 that is too damped to count as a plasmon. The lowest zero that is sharp, or has little loss, is the plasmon at 20.59 eV.", "Up to 8 eV, the mean ε₂ of the transitions between bands has local peaks of 10 at 2.5 eV and 11 at 5.1 eV. For light polarised in the direction in which the crystal conducts best, the ε₂ of the transitions between bands is already over 1 at 0.3 eV, the lowest energy that is looked at, so no onset is given. A clear window, in which it stays under 1 just above the plasmon, is looked for only where the plasmon lies under 5 eV.", "At 633 nm, by axis, ε is 9.6 + 8.7i along b, 11 + 6.2i at 25° from c and 14 + 12i at 54° from a. Depending on the polarisation, the reflectance runs from 32 to 43%, a contrast of 11 points.", "Between 0.5 and 5 eV, a small sphere of it in water absorbs with its most prominent peak at 3.40 eV, where its cross-section for each volume is 20 μm² per μm³ and ε is 2.8 + 9.3i for the polarisation that absorbs most. By 5 eV that cross-section has risen further, to 33. The sphere's plasmon needs ε₁ near −3.5 and a small ε₂.", "From 0.32 eV to 0.52 eV the crystal is hyperbolic: ε₁ is negative for one polarisation and positive for another, and in both larger in size than ε₂. The loss matters least at 0.44 eV, where ε is −42 + 36i along b and 10 + 0.60i at 12° from a. Its lower end is set by the negative ε₁, and just beyond it ε is −73 + 74i along b. Its upper end is set by the negative ε₁, and just beyond it ε is −26 + 26i along b."]}, "run_times": {"this_property": ["r²SCAN+rVV10 single point with independent-particle optics (9 atoms, 400 k-points, 142 bands, k·p interpolation between the k-points): 52 s on 16 vCPUs (AMD EPYC)."]}}